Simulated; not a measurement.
{"formula": "Th(C2O4)2·4H2O", "space_group": "C2/c", "property": "effective masses", "method": {"name": "r²SCAN+rVV10 without spin–orbit coupling or phonons, as the bare bands' conductivity masses, averaged over each edge's carriers at 300 K", "program": "The DFT code and BoltzTraP2 26.3.1"}, "notes": ["A carrier's mass is the harmonic mean over directions.", "The distance to the next band is the least at one k-point, among the states within 0.1 eV of the edge.", "Values are capped at 50 mₑ. A heavier mass is only rough, and the interpolation's noise can make it far too light.", "In reality an actinide's 5f bands are much changed by spin–orbit coupling and by correlation, which are left out, so the figures for any edge that is made of them are only a rough guide.", "Coordinates of k are in the reciprocal axes of the conventional cell.", "The remaining notes are on the crystal's structure and ground state.", "The gap in r²SCAN+rVV10 is typically 20 to 30% too narrow, by our tests."], "caution": "Some of these results are doubtful; see the notes after them.", "structure": {"cell": {"a": 13.602, "b": 7.716, "c": 10.789, "beta": 117.43}, "sites": [["Th", "4e", 0, 0.2486, 0.25], ["H", "8f", 0.0918, 0.5133, 0.1133], ["H", "8f", 0.1262, 0.4021, 0.7592], ["H", "8f", 0.165, 0.156, 0.8729], ["H", "8f", 0.2261, 0.2671, 0.1267], ["C", "8f", 0.0374, 0.0649, 0.9881], ["C", "8f", 0.232, 0.3077, 0.5442], ["O", "8f", 0.0647, 0.1988, 0.061], ["O", "8f", 0.0656, 0.0229, 0.8964], ["O", "8f", 0.0826, 0.499, 0.197], ["O", "8f", 0.1339, 0.3638, 0.4844], ["O", "8f", 0.1941, 0.2411, 0.8318], ["O", "8f", 0.198, 0.1633, 0.3332]], "relaxed_in": "r²SCAN+rVV10", "starting_structure": "a calculated one from the Materials Project"}, "values": {"electron_mass_mₑ": 3.1, "electron_masses_by_direction_mₑ": {"at 4° from c": 1.8, "at 4° from the normal to the bc plane": 4.3, "along b": 5.9}, "electron_density_of_states_mass_mₑ": 3.1, "effective_density_of_conduction_states_at_300_K_per_cm3": 1.3e+20, "conduction_bottom_at": "Γ", "distance_to_the_next_conduction_band_eV": 0.16, "hole_mass_mₑ": 7.6, "hole_masses_by_direction_mₑ": {"along [101]": 2.7, "along b": "over 50", "at 14° from [10−1]": "over 50"}, "hole_density_of_states_mass_mₑ": 14, "effective_density_of_valence_states_at_300_K_per_cm3": 1.3e+21, "valence_top_at": "near k = (0, 0.67, 0)", "distance_to_the_next_valence_band_eV": 0.0}, "ground_state": {"method": "r²SCAN+rVV10", "program": "dft", "energy_above_hull_meV_per_atom": 52, "magnetic_order": "none"}, "notes_on_the_results": {"notes": ["The valence band comes within 0.02 eV of its top at Γ too.", "Holes, whose edge lies at a point near k = (0, 0.67, 0): 2.72 mₑ along [101], 52 along b and 110 at 14° from [10−1], with a harmonic mean of 7.58. Their band comes within 0.02 eV of that edge at Γ, where the gap counts as direct. Their density-of-states mass, with all bands and valleys, is 14.2 mₑ. At the edge's own wavevector, the next band lies 0.20 eV lower. Among the states within 0.1 eV of the edge, that vertical distance falls to zero."], "on_the_method": {"known_error": "We have no test on bands as narrow as its electrons' and holes', whose masses depend strongly on the functional, and whose real carriers often hop as small polarons."}}, "run_times": {"this_property": ["r²SCAN+rVV10 single point with band energies, 6 runs (50 atoms, 18 k-points): from 13 s (bands at 35 k-points) to 60 s (bands at 320 k-points) on 16 vCPUs (AMD EPYC), summing to 3.8 min.", "BoltzTraP2, band interpolation and Boltzmann transport (50 atoms, 8 bands, 537 irreducible k-points): 16 s on 4 vCPUs (Intel Xeon).", "Together these used 61 vCPU-minutes."]}}